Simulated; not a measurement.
{"formula": "AcCuTh2N4", "space_group": "Cmcm", "property": "spin–orbit splittings at the band edges", "method": {"name": "r²SCAN with spin–orbit coupling", "program": "dft", "known_error": "In our tests on 11 semiconductors with no atom heavier than tellurium, r²SCAN's split-off energies were typically 5% under the measured ones (in Carrier and Wei, arXiv:cond-mat/0403409), while its gaps are usually too narrow, and its spin splittings have had only one test against measurement (Sakano et al., arXiv:1205.3005)."}, "notes": ["The bands, and so the gap, were made self-consistent with spin–orbit coupling, with no atom moved.", "The crystal has an inversion, which with time reversal keeps every level twofold, so no band's spins are split.", "Coordinates of k are in the reciprocal axes of the conventional cell.", "The remaining notes are on the crystal's structure and ground state.", "The gap in r²SCAN is typically 20 to 30% too narrow, by our tests.", "With spin–orbit coupling a gap in r²SCAN is usually too narrow, so it needn't be nearer the real one than the gap without."], "structure": {"cell": {"a": 3.675, "b": 11.99, "c": 12.014}, "sites": [["Cu", "4c", 0, 0.1688, 0.25], ["Ac", "4c", 0, 0.8993, 0.25], ["Th", "8f", 0, 0.3676, 0.5598], ["N", "4a", 0, 0, 0], ["N", "4c", 0, 0.5557, 0.25], ["N", "8f", 0, 0.2638, 0.1118]], "relaxed_in": "r²SCAN", "starting_structure": "a calculated one from the Alexandria database"}, "values": {"r²SCAN_gap_without_the_coupling_eV": 1.21, "r²SCAN_gap_with_the_coupling_eV": 0.99, "valence_top_at": "zone-boundary point k = (0.5, 0.5, 0)", "conduction_bottom_at": "zone-boundary point k = (0, 1, 0)", "valence_spin_splitting_meV": 0, "valence_spin_splitting_coefficient_α_eV_Å": 0, "conduction_spin_splitting_meV": 0, "conduction_spin_splitting_coefficient_α_eV_Å": 0}, "ground_state": {"method": "r²SCAN", "program": "dft", "energy_above_hull_meV_per_atom": 0, "magnetic_order": "none"}, "notes_on_the_results": {"notes": ["Without the coupling, the valence edge at the zone-boundary point k = (0.5, 0.5, 0) has three levels within 291 meV. With it, the second pair of levels there lies 220 meV lower than the first, and the third 512 meV lower. The closest fit to one threefold level has a split-off energy of 349 meV. That doesn't count as a value, since without the coupling another level lies only 135 meV beyond them, and may be among those pairs.", "Without the coupling, the conduction edge isn't a threefold level that lies clear of the other bands, so it gets no split-off energy."]}, "run_times": {"this_property": ["r²SCAN+SOC single point with band energies (16 atoms, 48 k-points, with a search for the band edges over many further k-points): 3.7 min on 16 vCPUs (AMD EPYC)."]}}